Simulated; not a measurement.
{"reaction": "BH2(NiPr2) → BH3 + iPrN=CMe2", "what": "β-Hydride elimination from NiPr2 in (diisopropylamino)borane, in the gas", "ligands": {"NiPr2": "diisopropylamido"}, "about": "Each species is calculated as one uncharged molecule in vacuum, in its lowest form found, whatever its form in a real solid, liquid or vapour. Molecules are chosen to fill series, and some have never been made.", "series": ["β-Hydride elimination from NiPr2 in MH2(NiPr2), in the gas", "β-Hydride elimination from X in BH2X, in the gas", "β-Hydride elimination from NiPr2 in B(NiPr2)Z2, in the gas"], "method": {"program": "The DFT code, in Gaussian basis sets, with all electrons and scalar relativity (X2C).", "structures": "Shapes, conformers and spins were searched with the learned potential OrbMol-v2. The lowest few of each spin were then relaxed in PBE0-D3(BJ), which also gave the harmonic vibrations. That used x2c-TZVPPall on C and H, and the energies' basis on other atoms.", "energies": "Single points on those structures, each with a search for lower electronic states, in x2c-TZVPPall (quadruple zeta from K on) with added diffuse functions, and with no counterpoise correction. Open shells are unrestricted, and so is a singlet where that lowers it. Each species has the spin that is lowest in ωB97M-V, which is the main method. ωB97M(2) is a double hybrid.", "CCSD(T)": "On restricted Hartree–Fock orbitals, in x2c-TZVPPall, plus MP2's change on going to x2c-QZVPPall with added diffuse functions. Hf to Hg instead have cc-pwCVTZ-PP and cc-pwCVQZ-PP, with core potentials. The valence is correlated, with any shells just under it, and the rest is frozen. It isn't extrapolated to a complete basis.", "thermal_terms": "An ideal gas at 1 bar, of rigid rotors with PBE0-D3(BJ)'s unscaled harmonic vibrations. The entropy of modes under about 100 cm⁻¹ is damped by Grimme's formula. Only one conformer counts, so entropies and free energies of floppy molecules are rough. All the methods share these terms, and the spin–orbit shift.", "charges_and_bond_orders": "Intrinsic charges and spin populations come from the DFT code's own form of intrinsic atomic orbitals, and bond orders are Wiberg–Mayer indices in similar orbitals.", "spin_orbit_coupling": "Only degenerate radicals' first-order lowering is counted, from their PBE0 orbitals, or for a free atom from the DFT code's built-in PBE atom."}, "check_against_measurements": "This kind of step is unchecked, as the check had no such case. On 16 measured enthalpies of reductive elimination (of H2, CH4, SiH4 or a halogen, mostly from groups 13 and 14), ωB97M-V is off by a mean of 11 kJ/mol (3.7%), and passes the marks that were set beforehand.", "check_of_the_search": "Of 139 random reactions that were searched again, with 2.5 times the effort and other random starts, 0 of 263 species and 2 of 32 saddles came out over 4 kJ/mol lower. The largest fall in a barrier was 41 kJ/mol (13%). The reaction enthalpies moved by a mean of 0.1 kJ/mol (0.04%). That leaves out 1 whose repeat hadn't ended.", "products_less_reactants": {"enthalpy_at_298_K_kJ_per_mol": {"ωB97M-V": 230.6, "PBE0-D3(BJ)": 238.3, "r²SCAN-D4": 229.2, "ωB97M(2)": 230.9, "CCSD(T)": 227.3}, "agreement": "The 5 values agree on its sign. They span 11 kJ/mol, or 5% of ωB97M-V's.", "its_parts_kJ_per_mol": {"ωB97M-V electronic energy": 252.4, "spin–orbit shift": 0.0, "PBE0-D3(BJ) zero-point energy": -29.3, "heating to 298 K": 7.5}, "PBE0-D3(BJ)_entropy_at_298_K_J_per_mol_K": 176, "ωB97M-V_Gibbs_energy_at_1_bar_kJ_per_mol": {"298 K": 178, "500 K": 143, "700 K": 108}, "D3(BJ)_dispersion's_part_of_PBE0's_value_kJ_per_mol": 13.1}, "barrier": {"path": "One step, in the reactant's spin, in which a hydrogen moves from the ligand's β carbon to the centre, through a four-membered ring. No other mechanism was searched, and one may be faster.", "search": "It's the lowest found in 24 tries with the learned potential OrbMol-v2, refined in PBE0-D3(BJ). It was followed downhill to both sides in PBE0-D3(BJ) too.", "check_against_measurements": "This reaction counts as unchecked, as the check had too few cases like it. A check on 9 measured activation energies (of β-hydride elimination from alkyls of B, Al and Ga, and of the decay of SiH4, Si2H6 and GeH4) missed its marks, as only 5 gave a saddle in PBE0. With ωB97M-V added for such saddles, 9 of the same cases give one, and ωB97M-V is off by a mean of 10 kJ/mol (6.3%), and most on Si2H6, whose saddle lies under its products. Its changes between like molecules are 83% off, and too few are clear for a verdict.", "notes": ["In enthalpy the saddle lies below the separate products, so parting those takes more than this barrier."], "from_the_separate_reactants_to_the_saddle_without_tunnelling": {"enthalpy_at_298_K_kJ_per_mol": {"ωB97M-V": 186.4, "PBE0-D3(BJ)": 181.3, "r²SCAN-D4": 172.4, "ωB97M(2)": 190.3, "CCSD(T)": 193.3}, "agreement": "The 5 values agree on its sign. They span 21 kJ/mol, or 11% of ωB97M-V's.", "its_parts_kJ_per_mol": {"ωB97M-V electronic energy": 201.1, "spin–orbit shift": 0.0, "PBE0-D3(BJ) zero-point energy": -14.6, "heating to 298 K": -0.1}, "PBE0-D3(BJ)_entropy_at_298_K_J_per_mol_K": 4, "ωB97M-V_Gibbs_energy_at_1_bar_kJ_per_mol": {"298 K": 185, "500 K": 183, "700 K": 181}, "D3(BJ)_dispersion's_part_of_PBE0's_value_kJ_per_mol": 0.2}, "saddle_in_PBE0-D3(BJ)": {"imaginary_wavenumber_cm⁻¹": 212, "breaking": [{"bond": "C–H", "length_Å": 2.101, "order": 0.04}, {"bond": "B–N", "length_Å": 1.704, "order": 0.63}], "forming": [{"bond": "B–H", "length_Å": 1.232, "order": 0.88}], "moving_hydrogen's_intrinsic_charge_e": -0.01, "centre's_intrinsic_charge_e": -0.35, "atoms_Å": "B 0.000 0.000 0.000; H 0.031 0.865 -0.835; H 0.872 -0.042 0.825; C 1.402 -0.510 -2.802; C 0.092 -1.176 -2.426; C -0.031 -2.512 -3.144; N 0.070 -1.393 -0.978; C -1.001 -1.829 -0.371; C -2.357 -1.954 -0.988; C -0.850 -2.449 0.980; H 1.520 0.445 -2.294; H 1.439 -0.340 -3.880; H 2.239 -1.153 -2.524; H -0.735 -0.519 -2.728; H -0.976 -3.016 -2.940; H 0.042 -2.364 -4.222; H 0.781 -3.174 -2.835; H -1.119 0.075 0.508; H -2.463 -1.374 -1.900; H -2.554 -3.006 -1.211; H -3.108 -1.635 -0.265; H -1.641 -2.133 1.660; H 0.124 -2.221 1.405; H -0.934 -3.534 0.847"}}, "rates": {"method": "Transition-state theory for this one path, with no tunnelling or recrossing. It's capped where the step or its reverse would outrun the collisions of hard spheres 5 Å across. It's the forward rate alone, in the high-pressure limit, so a small molecule at a reactor's pressure can be far slower, and a surface far faster. The rates aren't checked against measurements, and an error of 10 kJ/mol changes one 8-fold at 300 °C. The methods share their entropies, whose error can be tenfold too, and isn't in the spread.", "200 °C": {"log10_of_the_rate_per_s": {"ωB97M-V": -7.3, "PBE0-D3(BJ)": -7.1, "r²SCAN-D4": -6.1, "ωB97M(2)": -7.7, "CCSD(T)": -8.0}, "spread_across_methods_in_powers_of_ten": 1.9, "in_ωB97M-V": {"set_by": "the saddle", "ΔH_kJ_per_mol": 187, "log10_of_the_prefactor_of_exp(−ΔH/RT)_per_s": 13.3}}, "300 °C": {"log10_of_the_rate_per_s": {"ωB97M-V": -3.6, "PBE0-D3(BJ)": -3.1, "r²SCAN-D4": -2.3, "ωB97M(2)": -3.9, "CCSD(T)": -4.2}, "spread_across_methods_in_powers_of_ten": 1.9, "in_ωB97M-V": {"set_by": "the saddle", "ΔH_kJ_per_mol": 186, "log10_of_the_prefactor_of_exp(−ΔH/RT)_per_s": 13.4}}, "400 °C": {"log10_of_the_rate_per_s": {"ωB97M-V": -1.0, "PBE0-D3(BJ)": -0.6, "r²SCAN-D4": 0.1, "ωB97M(2)": -1.3, "CCSD(T)": -1.5}, "spread_across_methods_in_powers_of_ten": 1.6, "in_ωB97M-V": {"set_by": "the saddle", "ΔH_kJ_per_mol": 186, "log10_of_the_prefactor_of_exp(−ΔH/RT)_per_s": 13.5}}}, "species": [{"species": "BH2(NiPr2)", "name": "(diisopropylamino)borane", "formula": "C6H16BN", "spin": "singlet", "starts_relaxed": {"by the learned potential": 32, "by DFT, until clearly higher": 2}, "in_PBE0-D3(BJ)": {"bonds_to_the_centre": [{"ligand": "H", "count": 2, "distances_Å": {"B–H": 1.197}, "bond_order": 0.97, "relaxed_force_constant_N_per_m": 368, "ligand's_intrinsic_charge_e": 0.0}, {"ligand": "NiPr2", "count": 1, "distances_Å": {"B–N": 1.384}, "bond_order": 1.48, "relaxed_force_constant_N_per_m": 685, "ligand's_intrinsic_charge_e": 0.05}], "angles_degrees": {"H–B–H": [121], "H–B–N": [119, 120]}, "centre's_charge_e": {"intrinsic": -0.06, "Bader": 1.97}, "dipole_moment_D": 2.02, "highest_filled_level_eV": -7.23, "orbital_gap_eV": 7.02, "zero_point_energy_kJ_per_mol": 572.6, "entropy_at_298_K_J_per_mol_K": 399, "strongest_harmonic_infrared_bands_[cm⁻¹,km/mol]": [[1241, 78], [2565, 110], [2640, 142], [3050, 70], [3131, 156]], "atoms_Å": "B 0.000 0.000 0.000; H 0.813 0.517 -0.709; H -0.161 0.372 1.127; C -0.987 -0.498 -2.879; C -0.639 -1.560 -1.848; C 0.744 -2.145 -2.089; N -0.773 -1.044 -0.477; C -1.777 -1.698 0.364; C -3.187 -1.517 -0.180; C -1.452 -3.165 0.609; H -1.991 -0.107 -2.711; H -0.943 -0.915 -3.888; H -0.284 0.334 -2.823; H -1.363 -2.371 -1.953; H 0.970 -2.924 -1.360; H 0.807 -2.579 -3.089; H 1.506 -1.369 -2.005; H -1.721 -1.179 1.323; H -3.418 -0.459 -0.310; H -3.320 -2.017 -1.143; H -3.914 -1.946 0.512; H -2.173 -3.598 1.304; H -0.455 -3.272 1.038; H -1.493 -3.751 -0.311"}}, {"species": "BH3", "name": "borane", "formula": "H3B", "spin": "singlet", "starts_relaxed": {"by the learned potential": 16, "by DFT, until clearly higher": 3}, "in_PBE0-D3(BJ)": {"bonds_to_the_centre": [{"ligand": "H", "count": 3, "distances_Å": {"B–H": 1.193}, "bond_order": 1.0, "relaxed_force_constant_N_per_m": 381, "ligand's_intrinsic_charge_e": 0.03}], "angles_degrees": {"H–B–H": [120]}, "centre's_charge_e": {"intrinsic": -0.08, "Bader": 1.89}, "dipole_moment_D": 0.0, "highest_filled_level_eV": -9.92, "orbital_gap_eV": 7.94, "zero_point_energy_kJ_per_mol": 68.6, "entropy_at_298_K_J_per_mol_K": 188, "strongest_harmonic_infrared_bands_[cm⁻¹,km/mol]": [[1148, 78], [1192, 23], [2695, 246]], "atoms_Å": "B 0.000 0.000 0.000; H 0.316 -0.720 -0.897; H -0.012 1.182 -0.160; H -0.305 -0.462 1.056"}}, {"species": "iPrN=CMe2", "name": "N-isopropyl-2-propanimine", "formula": "C6H13N", "smiles": "CC(C)=NC(C)C", "spin": "singlet"}], "run_times": ["search over shapes, conformers and spins, with the learned potential OrbMol-v2, 3 runs (4 to 24 atoms): 13 to 113 s each on 4 vCPUs (AMD EPYC, Intel Xeon).", "PBE0-D3(BJ) relaxations and vibrations, in the DFT code, 2 runs (20 to 24 atoms): 37 to 116 s each on 8 vCPUs (AMD EPYC).", "single points in four functionals, with PBE0's charges and bond orders, in the DFT code, 3 runs (20 to 24 atoms): 65 to 138 s each on 8 vCPUs (AMD EPYC, Intel Xeon).", "PBE0-D3(BJ) relaxations and vibrations, in the DFT code (4 atoms): 7 s on 4 vCPUs (AMD EPYC).", "single points in four functionals, with PBE0's charges and bond orders, in the DFT code (4 atoms): 12 s on 4 vCPUs (AMD EPYC).", "CCSD(T) in a triple-zeta basis, and MP2 in a quadruple-zeta one, in the DFT code, 2 runs (24 atoms): 350 to 402 s each on 32 vCPUs (AMD EPYC).", "CCSD(T) in a triple-zeta basis, and MP2 in a quadruple-zeta one, in the DFT code (4 atoms): 3 s on 4 vCPUs (AMD EPYC).", "CCSD(T) in a triple-zeta basis, and MP2 in a quadruple-zeta one, in the DFT code (20 atoms): 142 s on 16 vCPUs (AMD EPYC).", "search for the saddle point, with the learned potential OrbMol-v2 (24 atoms): 564 s on 4 vCPUs (AMD EPYC).", "PBE0-D3(BJ) saddle search and vibrations, in the DFT code (24 atoms): 422 s on 8 vCPUs (AMD EPYC)."]}